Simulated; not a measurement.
{"title": "First ligand exchange, on hydroxylated α-Al₂O₃(0001), with 15.3 bridging OH per nm²: Cu(hfac)(vtms) binds at O–H and loses hfac as Hhfac", "sort": "first ligand exchange", "process": "Steps of this sort occur in a precursor's half-cycle of atomic layer deposition. These molecules and this surface are one of many combinations that were calculated for comparison, and need not be a working process.", "equation": "O–H* + Cu(hfac)(vtms) → O–Cu(vtms)* + Hhfac", "notation": "A star marks what is bound to the surface. hfac is hexafluoroacetylacetonato and vtms is vinyltrimethylsilane.", "surface": "hydroxylated α-Al₂O₃(0001), with 15.3 bridging OH per nm²", "molecules": ["Cu(hfac)(vtms), (hexafluoroacetylacetonato)(vinyltrimethylsilane)copper", "Hhfac, hexafluoroacetylacetone (enol)"], "series": [{"series": "on several surfaces: Cu(hfac)(vtms) binds at X–H and loses hfac as Hhfac", "what_changes": "the surface", "here": "hydroxylated α-Al₂O₃(0001), with 15.3 bridging OH per nm²"}, {"series": "on hydroxylated α-Al₂O₃(0001), with 15.3 bridging OH per nm²: a precursor of Cu binds at O–H and loses hfac as Hhfac", "what_changes": "the rest of the precursor", "here": "Cu(hfac)(vtms)"}], "method": {"slab": "The slab was cut from the bulk crystal, with 4 Al–O₃–Al layers, of which the lowest is held. Each outer Al was replaced by three H. Its back is bare and relaxed. The cell has r²SCAN+rVV10's own lattice constants. For this record DFT relaxed all but the 35 held atoms of the slab's 154 (Al₄₉H₂₁O₈₄), in a periodic cell of 12.58 by 12.58 Å at 120° (1.37 nm²) that is 25 Å high. Any DFT that went into making the slab beforehand, as for its lattice constants, was done in our DFT code, another plane-wave PAW code.", "dft": "Plane-wave PAW DFT in VASP 6.6.1, with a cutoff of 500 eV, the Γ point alone, Gaussian smearing of 0.01 eV and a dipole correction. Each gas is one molecule in a box, at the same cutoff. The PAW datasets are VASP's Al, C_GW_new, Cu_GW, F_GW_new, H_GW, O_GW_new and Si, whose projectors are applied in real space on slabs. Structures were converged on r²SCAN+rVV10's own forces, to 0.03 eV/Å unless a doubt says otherwise, by our optimiser, in which a learned potential only chooses the next point. Each energy is then a single point from a fresh start, with its total moment held at a whole number. Where a closed shell on a slab had orbitals that polarise easily, or a narrow gap, a start with opposed moments was tried too, and a triplet if that won, if the gap was narrow or, in r²SCAN+rVV10, if one atom had filled and empty levels close together. A molecule with a small gap was tried at other total moments. Other methods began from r²SCAN+rVV10's moments, and on a slab kept an open shell's total. The lowest state is given, and that search can miss a lower one. The values in HSE06-D3(BJ), rev-vdW-DF2 and RPBE are such single points on r²SCAN+rVV10's structures, and not those methods' own minima or saddles. RPBE has no dispersion term, so can put a state that dispersion binds, as it does a large adsorbed molecule, far too high. Short launches in RPBE start each run, seed its spins, and print the charges of r²SCAN+rVV10's orbitals, which they then hold still. Their energies and forces, of which VASP can warn, aren't used.", "search": "Paths were searched with the potential PET-MAD (PET-MAD-S 1.6, learned from r²SCAN without spin), with D3(BJ) added. From 28 choices of reacting atoms it relaxed 264 poses with the bonds half made, tried to climb from 35 of them to saddles, and drove the bonds from 20 other starts, and found 21 paths, repeats included. The choices were of these sorts: at an OH bonded to two Al, with that group's own hydrogen; at an OH bonded to two Al, with the proton of a neighbour, an OH bonded to two Al; at an OH bonded to two Al, with that group's own hydrogen, from a start that also touches an OH bonded to two Al. A second learned potential made 192 further searches for saddles and relaxed 200 poses of the adsorbed gas. 5 of the lowest paths were then tried in DFT. The record gives one that runs downhill from the gas if there is one, and otherwise the lowest, preferring those without side reactions. A lower path, or another reaction altogether, may exist. Any barrier between the gas and the path's start wasn't searched for in DFT."}, "known_errors": ["This sort of step missed our check against measurements. Against 4 measured apparent activation energies, of silanes with silica's OH and of water with Al–CH₃, with zero-point terms added, r²SCAN+rVV10 was off by 0.27 eV on average (31% of their mean size), and too low in 2. On the same structures the error was 0.26 eV (30%) in HSE06-D3(BJ), 0.28 eV (33%) in rev-vdW-DF2, 0.48 eV (56%) in RPBE. Of 5 differences over 0.3 eV between those cases, r²SCAN+rVV10 had the right sign in 3, and was off by 0.45 eV (55%) on average. One reference was measured in supercritical CO₂, and one is our slope through two measured rates. No barrier of a metal precursor, or on a nitride, was checked. As a rough test of energies, one molecule's ligand exchanges in r²SCAN+rVV10 released this share of a whole cycle's measured heat, which includes the film's condensation: 72% for Al₂O₃. These checks, and any counts of repeated searches, are from calculations in our DFT code, another code. On our DFT code's structures for 81 cases, VASP's barriers and energies differed from that code's by a mean 0.016 eV in r²SCAN+rVV10 (1.4% of their mean size), by 0.009 eV or less in HSE06-D3(BJ) and RPBE (under 1%), and by 0.031 eV in rev-vdW-DF2 (3%). In the 38 quickest of 64 cases that were repeated whole, r²SCAN+rVV10's values differed by a median 0.013 eV (1%). But three of those searches ended with another path or site, and had values up to fourfold, or 1.5 eV, apart.", "In 97 random steps of this kind, searched with one potential, a second search with twice the tries found a path more than 0.1 eV lower, or one with no barrier, in 16, where barriers averaged 0.9 eV. Three slower ones hadn't ended, and neither search can find a mechanism that wasn't among its routes.", "In our DFT code, a finer k-mesh moved barriers and reaction energies by under 0.01 eV on average (under 1%), and by 0.17 eV at most.", "Energies are electronic ones, extrapolated to no smearing, with no zero-point, thermal or entropy terms and no spin–orbit coupling. They hold for this slab and coverage, and the slab's size wasn't varied for this case."], "doubts": ["Some of these results are doubtful; see the notes after them."], "reacting_bonds": {"site_and_mechanism": "at an OH bonded to two Al, with that group's own hydrogen, from a start that also touches an OH bonded to two Al", "bonds_to_form": ["H135–O168", "Cu155–O114"], "bonds_to_break": ["O114–H135"], "pairs_that_the_search_drew_together": ["Cu155–O128"], "bonds_free_to_break_or_stay": ["Cu155–O161", "Cu155–O168"]}, "outcome": "No saddle was found. The path rose to a shallow minimum 1.12 eV above its start. So as far as it was followed, the step needs only the rise to the products apart. The rest of the way to the gas wasn't calculated.", "values": [{"quantity": "rise with no saddle", "definition": "The energy of the products apart less that of the adsorbed complex. r²SCAN+rVV10 found no saddle on the way. The other methods didn't test for one.", "eV": {"r²SCAN+rVV10": 2.25, "HSE06-D3(BJ)": 2.14, "rev-vdW-DF2": 2.0, "RPBE": 0.56}, "agreement": "The slab's 3 methods with dispersion span 0.25 eV, or 11% of r²SCAN+rVV10's value."}, {"quantity": "largest rise", "definition": "Each method's own largest rise from one state to a later one, between the reactants and the products, among the states that it calculated. In r²SCAN+rVV10 it's from the adsorbed complex to the products apart.", "eV": {"r²SCAN+rVV10": 2.25, "HSE06-D3(BJ)": 2.14, "rev-vdW-DF2": 2.0, "RPBE": 1.95}, "agreement": "The slab's 3 methods with dispersion span 0.25 eV, or 11% of r²SCAN+rVV10's value."}, {"quantity": "adsorption energy", "definition": "The energy of the adsorbed complex less that of the reactants apart. It's negative where the gas binds, before it reacts. Only places near the reacting sites were searched.", "eV": {"r²SCAN+rVV10": -1.56, "HSE06-D3(BJ)": -1.61, "rev-vdW-DF2": -1.3, "RPBE": 0.73}, "agreement": "The slab's 3 methods with dispersion agree on the sign, and span 0.31 eV, or 20% of r²SCAN+rVV10's value. RPBE, without dispersion, has the opposite sign to r²SCAN+rVV10."}, {"quantity": "reaction energy", "definition": "The energy of the products apart less that of the reactants apart. It's negative where the step releases energy. The surface after was relaxed from this path's end, and may not be in its lowest form.", "eV": {"r²SCAN+rVV10": 0.69, "HSE06-D3(BJ)": 0.53, "rev-vdW-DF2": 0.71, "RPBE": 1.29}, "agreement": "The slab's 3 methods with dispersion agree on the sign, and span 0.18 eV, or 26% of r²SCAN+rVV10's value. RPBE, without dispersion, has the same sign as r²SCAN+rVV10."}, {"quantity": "reaction energy to the lowest product found", "definition": "The same equation's energy, to the lowest product of a separate search over sites and conformers, which a learned potential proposed and DFT relaxed. No path to that product was calculated. This case's series take this value. Its route or site, before it relaxed: at an OH bonded to two Al, with that group's own hydrogen, from a start that also touches an OH bonded to two Al. In it O114 is bonded to H135, Al110 and Al100; O121 is bonded to Al107, Cu155 and Al100; Cu155 is bonded to O121, C170, C171 and O128.", "eV": {"r²SCAN+rVV10": 0.39, "HSE06-D3(BJ)": 0.21, "rev-vdW-DF2": 0.43, "RPBE": 1.15}, "agreement": "The slab's 3 methods with dispersion agree on the sign, and span 0.22 eV, or 56% of r²SCAN+rVV10's value. RPBE, without dispersion, has the same sign as r²SCAN+rVV10."}, {"quantity": "reaction energy before anything leaves", "definition": "The energy of the path's end less that of the reactants apart.", "eV": {"r²SCAN+rVV10": -0.15, "HSE06-D3(BJ)": -0.2, "rev-vdW-DF2": 0.03, "RPBE": 1.95}, "agreement": "The slab's 3 methods with dispersion lie on both sides of zero, and span 0.23 eV, or 153% of r²SCAN+rVV10's value. RPBE, without dispersion, has the opposite sign to r²SCAN+rVV10."}, {"quantity": "desorption energy of what leaves", "definition": "The energy of the products apart less that of the path's end. It includes the surface's relaxation afterwards, and no barrier to it was searched for.", "eV": {"r²SCAN+rVV10": 0.84, "HSE06-D3(BJ)": 0.73, "rev-vdW-DF2": 0.67, "RPBE": -0.66}, "agreement": "The slab's 3 methods with dispersion agree on the sign, and span 0.17 eV, or 20% of r²SCAN+rVV10's value. RPBE, without dispersion, has the opposite sign to r²SCAN+rVV10."}], "notes": ["HSE06-D3(BJ)'s exact exchange is on VASP's coarser grid (PRECFOCK = Fast). "], "states": {"about": "All of these are r²SCAN+rVV10's, unless a key names another method. An atom's number is its place in the cell, and a bonded neighbour is any atom within about 1.3 times the sum of the covalent radii, which at a saddle can be a mere contact. Energies count from the surface before the step, with any arriving gas far away. Stiff vibrations are the harmonic ones above 1300 cm⁻¹, of the atoms around the reacting bonds alone. A slab's gap and edges are those of the whole thin slab at its k-points, surface states and underside included, so they aren't the material's own. Where a molecule has no bound empty level, its LUMO is a state of its box. The dipole is the whole cell's, and is positive where its positive end is on top. Bader's charges are from VASP's smooth valence density, in basins that critic2 found, and in tests lay up to 0.23 e from those of our DFT code (about 6% of Si's, and 10% of H's). Bader's charges are left out where their basins were doubtful, and on a slab with covalent bonds between like atoms, where their signs can mislead. Hirshfeld's are on another scale, and are usually several times smaller. ", "in_order": [{"state": "the surface before the step", "is": "a minimum", "lengths_Å": {"O114–H135": 0.96}, "stiff_vibrations_per_cm": [3583, 3807], "bonded_neighbours_Å": {"O114": "H135 0.96, Al110 1.83, Al100 1.94", "O128": "H151 0.97, Al109 1.82, Al100 1.92", "H135": "O114 0.96"}, "bader_charges_e": {"O114": -1.45, "O128": -1.53, "H135": 0.61}, "hirshfeld_charges_e": {"O114": -0.26, "O128": -0.3, "H135": 0.15}, "gap_eV": {"r²SCAN+rVV10": 4.96, "HSE06-D3(BJ)": 5.65}, "band_edges_from_the_vacuum_eV": {"r²SCAN+rVV10": {"highest_filled": -5.57, "lowest_empty": -0.61}, "HSE06-D3(BJ)": {"highest_filled": -6.32, "lowest_empty": -0.68}}, "dipole_e_Å": 0.85}, {"state": "the arriving gas", "is": "a molecule of CuSiC₁₀H₁₃O₂F₆", "lengths_Å": {"Cu155–O161": 1.92, "Cu155–O168": 1.92}, "stiff_vibrations_per_cm": [1348, 1484, 1508, 1606, 3056, 3077, 3161], "bonded_neighbours_Å": {"Cu155": "O168 1.92, O161 1.92, C170 1.96, C171 1.96", "O161": "C160 1.26, Cu155 1.92", "O168": "C163 1.26, Cu155 1.92"}, "hirshfeld_charges_e": {"O161": -0.21, "O168": -0.23}, "homo_lumo_gap_eV": {"r²SCAN+rVV10": 2.89, "HSE06-D3(BJ)": 4.04}}, {"state": "the adsorbed complex", "is": "a minimum off the path, the lowest that was found with the gas whole, which may lie at another site", "energy_eV": -1.56, "lengths_Å": {"Cu155–O161": 2.02, "Cu155–O168": 1.98, "Cu155–O128": 2.26, "O161–H135": 1.83}, "bonded_neighbours_Å": {"O128": "H151 0.98, Al109 1.85, Al100 1.99", "H135": "O114 0.96", "Cu155": "O168 1.98, O161 2.02, C170 1.99, C171 2.01", "O161": "C160 1.26, Cu155 2.02", "O168": "C163 1.25, Cu155 1.98"}, "bader_charges_e": {"O128": -1.5, "H135": 0.66, "Cu155": 0.81, "O161": -1.2, "O168": -1.17, "sum over the atoms from the gas": -0.05}, "hirshfeld_charges_e": {"O128": -0.27, "H135": 0.11, "O161": -0.17, "O168": -0.19}, "gap_eV": {"r²SCAN+rVV10": 2.15, "HSE06-D3(BJ)": 3.57}, "dipole_e_Å": 0.62}, {"state": "the path's start", "is": "a minimum", "energy_eV": -1.27, "lengths_Å": {"H135–O168": 2.02, "Cu155–O114": 2.04, "O114–H135": 0.97, "Cu155–O128": 2.03, "Cu155–O161": 2.33, "Cu155–O168": 3.24}}, {"state": "the path's end", "is": "a minimum", "energy_eV": -0.15, "lengths_Å": {"H135–O168": 1.0, "Cu155–O114": 1.9, "O114–H135": 2.72, "Cu155–O128": 1.99, "Cu155–O161": 3.28, "Cu155–O168": 3.56}, "bonded_neighbours_Å": {"O114": "Al110 1.79, Al100 1.87, Cu155 1.90", "O128": "H151 0.99, Al109 1.85, Al100 2.04, Cu155 1.99", "H135": "O168 1.00", "Cu155": "O114 1.90, O128 1.99, C170 1.95, C171 1.96", "O161": "C160 1.23", "O168": "H135 1.00, C163 1.31"}, "bader_charges_e": {"O114": -1.49, "O128": -1.47, "H135": 0.7, "Cu155": 0.77, "O161": -1.15, "O168": -1.21}, "hirshfeld_charges_e": {"O128": -0.25, "H135": 0.14, "O161": -0.15, "O168": -0.09}, "gap_eV": {"r²SCAN+rVV10": 1.18, "HSE06-D3(BJ)": 2.31}, "dipole_e_Å": 0.81}, {"state": "the surface after the step", "is": "a minimum", "lengths_Å": {"Cu155–O114": 1.88, "Cu155–O128": 2.01}, "stiff_vibrations_per_cm": [1329, 1501, 3054, 3072, 3153, 3410], "bonded_neighbours_Å": {"O114": "Al110 1.78, Al100 1.85, Cu155 1.88", "O128": "H151 0.98, Al109 1.85, Al100 2.06, Cu155 2.01", "Cu155": "O114 1.88, O128 2.01, C170 1.93, C171 1.96"}, "bader_charges_e": {"O114": -1.48, "O128": -1.47, "Cu155": 0.77}, "hirshfeld_charges_e": {"O128": -0.26}, "gap_eV": {"r²SCAN+rVV10": 3.7, "HSE06-D3(BJ)": 4.73}, "band_edges_from_the_vacuum_eV": {"r²SCAN+rVV10": {"highest_filled": -4.91, "lowest_empty": -1.22}, "HSE06-D3(BJ)": {"highest_filled": -5.59, "lowest_empty": -0.86}}, "dipole_e_Å": 0.85}, {"state": "the leaving gas", "is": "a molecule of C₅H₂O₂F₆", "lengths_Å": {"H135–O168": 1.01}, "stiff_vibrations_per_cm": [1386, 1544, 1664, 2876], "bonded_neighbours_Å": {"H135": "O168 1.01", "O161": "C160 1.23", "O168": "H135 1.01, C163 1.31"}, "bader_charges_e": {"H135": 0.7, "O161": -1.13, "O168": -1.2}, "hirshfeld_charges_e": {"H135": 0.13, "O161": -0.19, "O168": -0.14}, "homo_lumo_gap_eV": {"r²SCAN+rVV10": 3.75, "HSE06-D3(BJ)": 4.66}}]}, "structures": {"about": "Positions in Å of the reacting groups and the atoms that hold them, with the vacuum along +z. The slab is periodic in its plane, so two bonded atoms may be printed a cell apart. The minima and saddles are r²SCAN+rVV10's.", "the path's start": "Al100 1.78 5.18 11.37; Al109 3.58 3.09 11.71; Al110 2.72 7.82 11.72; O114 1.71 6.65 12.73; O128 3.24 4.67 12.63; H135 0.94 7.05 13.17; H151 4.08 5.18 12.52; Cu155 2.75 5.78 14.25; F156 0.28 2.80 16.82; C157 -0.71 3.63 16.46; F158 -1.54 3.75 17.51; F159 -1.41 2.99 15.48; C160 -0.16 4.96 15.91; O161 0.80 4.83 15.13; C162 -0.83 6.12 16.32; C163 -0.58 7.40 15.77; C164 -1.57 8.50 16.23; F165 -1.88 8.44 17.53; F166 -1.09 9.72 15.97; F167 -2.74 8.38 15.54; O168 0.26 7.74 14.93; H169 -1.62 6.03 17.04; C170 3.22 6.84 15.85; C171 4.07 5.74 15.71; Si172 3.96 4.18 16.77; C173 2.80 4.51 18.19; C174 3.38 2.68 15.80; C175 5.70 3.84 17.39; H176 2.38 6.81 16.53; H177 3.50 7.84 15.52; H178 5.03 5.92 15.20; H179 3.20 5.31 18.84; H180 2.67 3.62 18.80; H181 1.81 4.82 17.85; H182 2.45 2.90 15.28; H183 3.20 1.85 16.49; H184 4.14 2.34 15.09; H185 6.08 4.67 17.99; H186 5.72 2.94 18.01; H187 6.39 3.68 16.56", "the path's end": "Al100 1.78 5.22 11.40; Al109 3.57 3.09 11.70; Al110 2.63 7.76 11.77; O114 1.60 6.60 12.66; O128 3.28 4.65 12.65; H135 0.25 7.01 14.99; H151 4.13 5.14 12.54; Cu155 2.67 5.91 14.08; F156 -2.63 4.33 17.27; C157 -2.41 4.36 15.94; F158 -3.60 4.48 15.33; F159 -1.87 3.19 15.58; C160 -1.48 5.55 15.61; O161 -0.32 5.33 15.29; C162 -2.05 6.85 15.79; C163 -1.26 7.94 15.64; C164 -1.76 9.34 16.00; F165 -3.06 9.47 15.72; F166 -1.59 9.55 17.32; F167 -1.08 10.28 15.34; O168 -0.01 7.94 15.24; H169 -3.08 6.97 16.12; C170 2.89 6.86 15.76; C171 3.74 5.74 15.71; Si172 3.48 4.21 16.75; C173 2.02 4.49 17.89; C174 3.14 2.68 15.73; C175 5.05 3.94 17.74; H176 2.00 6.83 16.39; H177 3.22 7.87 15.52; H178 4.76 5.92 15.33; H179 2.16 5.36 18.53; H180 1.87 3.61 18.53; H181 1.10 4.64 17.31; H182 2.25 2.84 15.10; H183 2.95 1.82 16.39; H184 3.98 2.42 15.08; H185 5.27 4.79 18.39; H186 4.97 3.05 18.38; H187 5.91 3.80 17.09"}, "notes_on_the_results": {"doubts": ["The path's start is a minimum at -1.27 eV in r²SCAN+rVV10, in which Cu155–O161 and Cu155–O168 parted already. No saddle was located for that, and the path covers only the way on from there."]}, "run_times": ["search for the step's paths with the learned potential PET-MAD and D3(BJ) (187 atoms): 9,589 s on 16 vCPUs (AMD EPYC).", "first guesses at the step's saddles with the learned potential PET-MAD and D3(BJ) (187 atoms): 1,021 s on 16 vCPUs (AMD EPYC).", "searches for saddles and their ends with a learned potential, and not DFT, 3 runs (187 atoms): 49 to 334 s each on one shared H100.", "turning groups about their bonds, with no energies: 5 s on 4 vCPUs (AMD EPYC).", "relaxations with a learned potential, and not DFT, 2 runs (172 to 187 atoms): 52 to 87 s each on one shared H100.", "checks of the proposed structures with the learned potential PET-MAD and D3(BJ), 2 runs (187 atoms): 113 to 1,704 s each on 8 vCPUs (AMD EPYC).", "r²SCAN+rVV10 relaxation in VASP, with the learned potential PET-MAD choosing the steps, 10 runs (154 to 187 atoms): 468 to 1,551 s each on 32 vCPUs (AMD EPYC, Intel Xeon).", "r²SCAN+rVV10 single point in VASP, after a rough start in RPBE, 12 runs (154 to 187 atoms): 376 to 1,650 s each on 32 vCPUs (AMD EPYC, Intel Xeon).", "r²SCAN+rVV10 relaxation of a molecule in VASP, with the learned potential PET-MAD choosing the steps, 3 runs (15 to 33 atoms): 260 to 966 s each on 8 vCPUs (AMD EPYC, Intel Xeon).", "a single point in VASP, with no result as it ran out of memory, 2 runs: 716 to 794 s each on 8 vCPUs (AMD EPYC).", "r²SCAN+rVV10 single point of a molecule in VASP, after a rough start in RPBE (33 atoms): 837 s on 16 vCPUs (Intel Xeon).", "r²SCAN+rVV10 search for saddles and their ends in VASP, with the learned potential PET-MAD choosing the steps (187 atoms): 30,079 s on 32 vCPUs (AMD EPYC).", "search for the lowest product with the learned potential PET-MAD and D3(BJ) (187 atoms): 944 s on 16 vCPUs (AMD EPYC).", "r²SCAN+rVV10 single point of a molecule in VASP, after a rough start in RPBE, 2 runs (15 atoms): 281 to 309 s each on 8 vCPUs (Intel Xeon).", "rev-vdW-DF2 single point in VASP, after a rough start in RPBE, 5 runs (154 to 187 atoms): 588 to 1,676 s each on 16 vCPUs (AMD EPYC, Intel Xeon).", "RPBE single point in VASP, after a rough start in RPBE, 5 runs (154 to 187 atoms): 402 to 1,765 s each on 16 vCPUs (AMD EPYC, Intel Xeon).", "HSE06-D3(BJ) single point in VASP, after a rough start in RPBE, 5 runs (154 to 187 atoms): 581 to 3,912 s each on 32 vCPUs (AMD EPYC, Intel Xeon).", "rev-vdW-DF2 single point of a molecule in VASP, after a rough start in RPBE (33 atoms): 1,539 s on 16 vCPUs (AMD EPYC).", "RPBE single point of a molecule in VASP, after a rough start in RPBE, 2 runs (15 to 33 atoms): 126 to 989 s each on 8 vCPUs (AMD EPYC, Intel Xeon).", "HSE06-D3(BJ) single point of a molecule in VASP, after a rough start in RPBE, 2 runs (15 to 33 atoms): 60 to 403 s each on 8 vCPUs (AMD EPYC, Intel Xeon).", "rev-vdW-DF2 single point of a molecule in VASP, after a rough start in RPBE (15 atoms): 227 s on 8 vCPUs (Intel Xeon).", "r²SCAN+rVV10 force constants by finite differences in VASP, 4 runs (154 to 187 atoms): 5,806 to 18,243 s each on 32 vCPUs (AMD EPYC, Intel Xeon).", "r²SCAN+rVV10 force constants by finite differences in VASP, 2 runs (15 to 33 atoms): 1,893 to 13,739 s each on 8 vCPUs (Intel Xeon)."]}